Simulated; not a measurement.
{"material": "Fm-3m ScSb(100) on P6₃/mmc Hf(0001)", "family": "joints between two conductors", "design": {"substrate": "Hf", "film": "ScSb", "fit": 1}, "method": "One abrupt interface between two stoichiometric slabs in vacuum, at 0 K, with the film strained to the substrate. Each crystal was relaxed beforehand in r²SCAN+rVV10 in VASP. The learned potential PET-MAD ranked its faces and endings, and with D3 chose the arrangement, and but for a ferromagnet set the film's thinning and inner displacements and each slab's far face, which DFT holds as they are. r²SCAN+rVV10 in our DFT code (PAW, 480 eV, dipole correction) relaxed up to 6 Å on each side of the interface, and the same atoms of each slab alone, for up to three pairs of endings. The values are those of the pair with the highest work of separation less what its two cuts cost in the potential.", "check_against_measurements": {"summary": "The works were compared with published values for 30 pairs. The 6 pairs of solid elements, whose values rest on estimated surface energies, were 0.27 J/m² off (root mean square), but the 24 of a metal on a carbide, nitride or boride, mostly measured as liquid drops and then raised by 28% (the median by which the solid metals' calculated surface energies exceed their liquids' measured surface tensions), were 1.3 J/m² too high on average, and their differences hardly beat predicting none (1.15 against 1.26 J/m²). The work functions of 41 faces, nearly all of elements, were 0.31 eV off, and 0.11 eV too low on average. Works between other compounds, and the distance, are unchecked. About a fifth of the library was added after this comparison: most of its magnets, ordered alloys and semimetals, every crystal of over 24 atoms, and those with Pr, Nd or a noble gas.", "properties": {"work of separation": {"bar": "missed, with an error in a change of 1.18 J/m², against a bar of 0.45 and 1.44 for predicting no change", "least_change_taken_as_resolved": "1.45 J/m²"}, "contact potential": {"bar": "missed, with an error in a change of 0.41 eV, against a bar of 0.30 and 0.82 for predicting no change", "least_change_taken_as_resolved": "0.45 eV"}}}, "warnings": ["Nothing tests whether the two crystals would react, or whether this interface could be grown. Other faces, endings or oxygen contents can give very different values."], "substrate": {"formula": "Hf", "space_group": "P6_3/mmc", "lattice_lengths_A": [3.183, 3.183, 5.022], "face": "(0001)", "cells_in_the_ending": 1, "outer_planes_before_relaxing": "Hf, Hf at 2.5 Å", "bare_work_function_eV": 4.62}, "film": {"formula": "ScSb", "space_group": "Fm-3m", "lattice_lengths_A": [5.872, 5.872, 5.872], "face": "(100)", "cells_in_the_ending": 1, "outer_planes_before_relaxing": "ScSb, ScSb at 2.9 Å", "bare_work_function_eV": 4.28}, "fit": "6 cells of ScSb(100) on 12 of Hf(0001), with [01-3] along [11-20], in 105.3 Å² and 108 atoms; the film is strained by +4.4% and −2.5% in the plane and −0.1% along its normal", "values": {"work_of_separation_J_per_m2": 2.45, "shortest_distance_across_A": 2.85, "contact_potential_eV": -0.34}, "standard_errors": {}, "definitions": {"work_of_separation_J_per_m2": "The energy to part the interface into two relaxed slabs, with the film still strained.", "shortest_distance_across_A": "The shortest distance between an atom of the substrate and one of the film.", "contact_potential_eV": "The film's work function less the substrate's, on the bare faces that join."}, "search": ["the learned potential PET-MAD, with D3's dispersion, relaxed 32 placings, and has a work of separation of 2.64 J/m² for this one", "Hf ends, before relaxing and in one cell of its face, in Hf, Hf at 2.5 Å", "ScSb ends, before relaxing and in one cell of its face, in ScSb, ScSb at 2.9 Å"], "other_endings": [], "bonding": "shortest distance across 2.85 Å (Sb–Hf, the film's atom first); contacts within 1.17 times their covalent radii and 0.7 Å of both atoms' shortest: Sb–Hf 17.1 per nm² at 2.85–3.50 Å, Sc–Hf 13.3 per nm² at 3.02–3.63 Å", "structure": {"cell_A": [[-9.548, 0.0, 0.0], [3.183, -11.025, 0.0], [0.0, 0.0, 34.56]], "symbols": "Hf Hf Hf Hf Hf Hf Hf Hf Hf Hf Hf Hf Hf Hf Hf Hf Hf Hf Hf Hf Hf Hf Hf Hf Hf Hf Hf Hf Hf Hf Hf Hf Hf Hf Hf Hf Hf Hf Hf Hf Hf Hf Hf Hf Hf Hf Hf Hf Hf Hf Hf Hf Hf Hf Hf Hf Hf Hf Hf Hf Sc Sb Sc Sb Sc Sb Sc Sb Sc Sb Sc Sb Sc Sb Sc Sb Sc Sb Sc Sb Sc Sb Sc Sb Sc Sb Sc Sb Sc Sb Sc Sb Sc Sb Sc Sb Sc Sb Sc Sb Sc Sb Sc Sb Sc Sb Sc Sb", "substrate_atoms": 60, "positions_from_the_learned_potential_A": [[-3.19, -7.35, 6.5], [-4.77, -6.43, 8.93], [-3.18, -7.35, 11.49], [-4.71, -6.49, 13.94], [-3.03, -7.41, 16.59], [-4.78, -4.59, 6.5], [-6.37, -3.68, 8.93], [-4.77, -4.59, 11.49], [-6.33, -3.69, 14.01], [-4.71, -4.77, 16.39], [-6.37, -1.84, 6.5], [-7.96, -0.92, 8.93], [-6.37, -1.84, 11.49], [-7.99, -0.96, 14.02], [-6.45, -1.87, 16.52], [-0.0, -7.35, 6.5], [-1.59, -6.43, 8.93], [0.0, -7.35, 11.49], [-1.56, -6.43, 14.04], [0.13, -7.23, 16.63], [-1.59, -4.59, 6.5], [-3.18, -3.68, 8.93], [-1.59, -4.59, 11.49], [-3.17, -3.65, 13.97], [-1.59, -4.53, 16.42], [-3.19, -1.84, 6.5], [-4.77, -0.92, 8.93], [-3.18, -1.84, 11.49], [-4.81, -0.92, 14.05], [-3.34, -1.99, 16.57], [-1.59, -10.11, 6.5], [-3.18, -9.19, 8.93], [-1.59, -10.11, 11.49], [-3.17, -9.21, 14.06], [-1.58, -10.21, 16.66], [-6.37, -7.35, 6.5], [1.59, -6.43, 8.93], [-6.37, -7.35, 11.49], [1.61, -6.43, 14.0], [-6.25, -7.3, 16.42], [-7.96, -4.59, 6.5], [-0.0, -3.68, 8.93], [-7.96, -4.59, 11.49], [0.0, -3.64, 13.99], [-7.96, -4.53, 16.37], [-0.0, -1.84, 6.5], [-1.59, -0.92, 8.93], [0.0, -1.84, 11.49], [-1.68, -0.88, 14.06], [-0.21, -1.73, 16.52], [1.59, -10.11, 6.5], [-0.0, -9.19, 8.93], [1.59, -10.11, 11.49], [-0.03, -9.15, 14.08], [1.62, -9.99, 16.59], [-4.78, -10.11, 6.5], [-6.37, -9.19, 8.93], [-4.77, -10.11, 11.49], [-6.4, -9.21, 14.01], [-4.8, -10.15, 16.44], [-7.15, -7.72, 27.76], [-4.23, -6.81, 28.06], [-4.22, -6.81, 25.04], [-7.14, -7.73, 24.94], [-7.17, -7.79, 22.02], [-4.29, -6.75, 22.07], [-4.58, -6.53, 19.22], [2.2, -8.01, 18.99], [-8.74, -2.21, 27.76], [-5.82, -1.3, 28.06], [-5.81, -1.3, 25.04], [-8.74, -2.22, 24.94], [-8.68, -2.27, 22.02], [-5.81, -1.23, 22.16], [-5.68, -0.89, 19.39], [-8.41, -2.43, 18.96], [-2.9, -0.37, 27.76], [-6.35, -10.48, 28.06], [-6.34, -10.49, 25.04], [-2.9, -0.38, 24.94], [-2.87, -0.37, 22.04], [-6.32, -10.53, 22.11], [-6.18, -10.67, 19.31], [-2.78, -0.35, 18.94], [-3.43, -9.56, 27.76], [-0.51, -8.65, 28.06], [-0.51, -8.65, 25.04], [-3.43, -9.57, 24.94], [-3.46, -9.49, 22.04], [-0.54, -8.65, 22.16], [-0.63, -8.7, 19.39], [-3.49, -9.28, 18.96], [-1.31, -5.89, 27.76], [-7.94, -4.97, 28.06], [-7.94, -4.97, 25.04], [-1.31, -5.89, 24.94], [-1.35, -5.9, 22.02], [-7.92, -5.02, 22.09], [1.41, -5.3, 19.3], [-1.51, -6.0, 18.97], [-5.02, -4.05, 27.76], [-2.1, -3.13, 28.06], [-2.1, -3.14, 25.04], [-5.02, -4.05, 24.94], [-5.0, -3.97, 22.01], [-2.08, -3.13, 22.11], [-1.93, -3.13, 19.3], [-5.02, -3.62, 18.95]], "relaxed_positions_A": [[-3.19, -7.35, 6.5], [-4.77, -6.43, 8.93], [-3.18, -7.35, 11.49], [-4.7, -6.5, 13.94], [-3.04, -7.41, 16.53], [-4.78, -4.59, 6.5], [-6.37, -3.68, 8.93], [-4.77, -4.59, 11.49], [-6.32, -3.68, 13.98], [-4.74, -4.77, 16.35], [-6.37, -1.84, 6.5], [-7.96, -0.92, 8.93], [-6.37, -1.84, 11.49], [-7.97, -0.97, 14.01], [-6.43, -1.91, 16.48], [-0.0, -7.35, 6.5], [-1.59, -6.43, 8.93], [0.0, -7.35, 11.49], [-1.56, -6.43, 14.04], [0.11, -7.25, 16.55], [-1.59, -4.59, 6.5], [-3.18, -3.68, 8.93], [-1.59, -4.59, 11.49], [-3.18, -3.64, 13.97], [-1.58, -4.54, 16.38], [-3.19, -1.84, 6.5], [-4.77, -0.92, 8.93], [-3.18, -1.84, 11.49], [-4.81, -0.91, 14.04], [-3.29, -1.97, 16.52], [-1.59, -10.11, 6.5], [-3.18, -9.19, 8.93], [-1.59, -10.11, 11.49], [-3.16, -9.21, 14.04], [-1.58, -10.2, 16.6], [-6.37, -7.35, 6.5], [1.59, -6.43, 8.93], [-6.37, -7.35, 11.49], [1.6, -6.45, 13.98], [-6.24, -7.29, 16.37], [-7.96, -4.59, 6.5], [-0.0, -3.68, 8.93], [-7.96, -4.59, 11.49], [-0.01, -3.63, 13.97], [-7.95, -4.54, 16.28], [-0.0, -1.84, 6.5], [-1.59, -0.92, 8.93], [0.0, -1.84, 11.49], [-1.67, -0.87, 14.05], [-0.16, -1.78, 16.43], [1.59, -10.11, 6.5], [-0.0, -9.19, 8.93], [1.59, -10.11, 11.49], [-0.02, -9.17, 14.08], [1.61, -10.01, 16.56], [-4.78, -10.11, 6.5], [-6.37, -9.19, 8.93], [-4.77, -10.11, 11.49], [-6.41, -9.22, 14.01], [-4.79, -10.18, 16.4], [-7.15, -7.68, 27.73], [-4.23, -6.77, 28.03], [-4.23, -6.77, 25.0], [-7.15, -7.69, 24.91], [-7.17, -7.73, 21.98], [-4.28, -6.72, 22.06], [-4.59, -6.51, 19.21], [2.17, -7.96, 18.95], [-8.74, -2.17, 27.73], [-5.82, -1.25, 28.03], [-5.82, -1.26, 25.0], [-8.74, -2.18, 24.91], [-8.69, -2.22, 21.98], [-5.81, -1.19, 22.13], [-5.7, -0.89, 19.35], [-8.4, -2.32, 18.95], [-2.91, -0.33, 27.73], [-6.35, -10.44, 28.03], [-6.35, -10.45, 25.0], [-2.91, -0.34, 24.91], [-2.87, -0.34, 22.01], [-6.34, -10.49, 22.1], [-6.21, -10.62, 19.28], [-2.8, -0.33, 18.93], [-3.44, -9.52, 27.73], [-0.52, -8.6, 28.03], [-0.52, -8.61, 25.0], [-3.44, -9.53, 24.91], [-3.48, -9.46, 22.01], [-0.54, -8.62, 22.14], [-0.65, -8.68, 19.35], [-3.51, -9.27, 18.93], [-1.32, -5.85, 27.73], [-7.95, -4.93, 28.03], [-7.94, -4.93, 25.0], [-1.32, -5.85, 24.91], [-1.35, -5.86, 21.98], [-7.94, -4.98, 22.06], [1.45, -5.2, 19.22], [-1.5, -5.99, 18.94], [-5.03, -4.01, 27.73], [-2.11, -3.09, 28.03], [-2.11, -3.1, 25.0], [-5.03, -4.01, 24.91], [-5.01, -3.95, 21.96], [-2.08, -3.09, 22.08], [-1.86, -3.1, 19.25], [-4.94, -3.59, 18.93]], "largest_force_eV_per_A": 0.022}, "run_times": ["structure search with the learned potential PET-MAD and D3 (108 atoms): 94 s on 16 vCPUs (AMD EPYC).", "r²SCAN+rVV10 relaxation of a slab in our DFT code, 3 runs (48 to 108 atoms): 36 to 406 s each on 16 vCPUs (Intel Xeon).", "r²SCAN+rVV10 single point of a slab in our DFT code, 3 runs (48 to 108 atoms): 27 to 1,092 s each on 16 vCPUs (AMD EPYC, Intel Xeon)."]}